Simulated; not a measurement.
{"formula": "Li6PS5I", "space_group": "Cc", "property": "band gap", "method": {"name": "HSE06, without phonons or spin–orbit coupling, but for the values that name the coupling", "program": "dft", "known_error": "In our tests on 150 semiconductors to which it gave 1 to 4 eV, HSE06 missed the measured gap by 0.3 eV on average, and was up to about 1 eV too narrow in ionic ones."}, "notes": ["The change that spin–orbit coupling makes to the gap is from HSE06 made self-consistent with it.", "In our tests on 16 gaps under 4 eV, HSE06 with the coupling was 0.2 eV narrower than measured on average, and it can be 1 eV narrower in an ionic crystal."], "caution": "The crystal's structure or ground state is in some doubt; see the notes after the results.", "values": {"band_gap_eV": 3.42, "gap_type": "direct", "valence_top_at": "Γ", "conduction_bottom_at": "Γ", "least_direct_gap_eV": 3.42, "band_gap_with_spin_orbit_eV": 3.31, "least_direct_gap_with_spin_orbit_eV": 3.31}, "measured": ["Measured on Li6PS5I (F-43m): band gap 3.91 eV (powder, UV-vis diffuse reflectance)."], "structure": {"cell": {"a": 12.497, "b": 7.227, "c": 12.294, "beta": 109.38}, "sites": [["Li", "4a", 0.0223, -0.0108, 0.001], ["Li", "4a", 0, 0.4906, 0.5], ["Li", "4a", 0.194, 0.0618, 0.2673], ["Li", "4a", 0.1922, 0.4533, 0.2646], ["Li", "4a", 0.2048, 0.3162, 0.0106], ["Li", "4a", 0.4194, 0.2504, 0.6729], ["P", "4a", 0.4572, 0.2546, 0.2397], ["S", "4a", 0.0841, 0.2554, 0.1168], ["S", "4a", 0.1314, 0.2433, 0.8025], ["S", "4a", 0.3973, 0.0197, 0.2933], ["S", "4a", 0.3981, 0.4864, 0.2972], ["S", "4a", 0.405, 0.2591, 0.063], ["I", "4a", 0.2015, 0.266, 0.4827]], "relaxed_in": "r²SCAN", "starting_structure": "a calculated one from the Materials Project"}, "ground_state": {"method": "r²SCAN", "program": "dft", "energy_above_hull_meV_per_atom": 0, "band_gap_eV": 2.72, "band_gap_with_spin_orbit_eV": 2.63, "magnetic_order": "none"}, "notes_on_the_results": {"notes": ["The remaining notes are on the crystal's structure and ground state.", "The competing phase LiI in space group P6_3mc has its ions in tetrahedra, and isn't the usual form, which is rock salt.", "Learned potentials relaxed some other structures of this formula and put them higher, and DFT didn't calculate them, so one may still be lower."]}, "run_times": {"this_property": ["HSE06 single point with band energies (26 atoms, 24 k-points, bands at 2 k-points): 42 s on 32 vCPUs (AMD EPYC).", "HSE06 single point (26 atoms, 9 k-points): 17 s on 16 vCPUs (AMD EPYC).", "HSE06+SOC single point (26 atoms, 9 k-points): 83 s on 16 vCPUs (AMD EPYC).", "Together these used 49 vCPU-minutes."]}}